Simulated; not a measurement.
{"formula": "C15H14CoN2O4", "space_group": "P-1", "property": "relaxed structure and formation energy", "method": {"name": "r²SCAN+rVV10", "program": "dft", "known_error": "On molecular and organic crystals with hydrogen in our tests, none with a Hubbard U, it put 14 formation energies 0.1 eV per atom below their measured enthalpies, and made volumes 5% too small, on average. Its competing phases and elements may have used any of our builds. Put on one zero, their energies agreed within 0.13 meV per atom in nine of ten, but about one magnetic run in fifty ended in another state."}, "notes": ["The hull is built from a list of measured and predicted phases of these elements, in the same method. Most of those were relaxed by a learned potential and then loosely by DFT, which in a few left the potential's cell as it was.", "In our tests the cohesive energies of 22 transition metals missed by 0.4 eV per atom on average, and a compound carries its elements' errors in proportion.", "The formation energy leaves out zero-point energy, which matters with so much hydrogen.", "An organic compound can lie far above the hull and still keep, since its bonds change only over high barriers.", "The groups are judged by their atoms' distances, and leave out bonds to metals.", "A label such as N1 counts that element's sites, in the structure's order.", "The formation energy is relative to N₂ molecules, H₂ molecules, ferromagnetic fcc Co (lower in r²SCAN+rVV10 than its usual form), graphite and O₂ molecules.", "Our list of phases has no other structure of this formula, so none was compared.", "Its gap is called direct or indirect in the zone of the magnetic cell, which is twice as large as the crystal's primitive cell and folds its bands.", "Without a U, the gap in r²SCAN+rVV10 of a compound with moments on an open d shell can be several times too narrow.", "r²SCAN+rVV10 can choose the wrong magnetic order, or give one to a crystal that really has none."], "structure": {"cell": {"a": 8.603, "b": 8.708, "c": 9.663, "alpha": 95.5, "beta": 103.76, "gamma": 102.51}, "sites": [["N", "2i", 0.1788, 0.1568, 0.3337], ["N", "2i", 0.1965, 0.8342, 0.0329], ["H", "2i", 0.0096, 0.3195, 0.6844], ["H", "2i", 0.051, 0.9508, 0.3826], ["H", "2i", 0.0655, 0.6234, 0.0759], ["H", "2i", 0.1486, 0.504, 0.5356], ["H", "2i", 0.1712, 0.2603, 0.6299], ["H", "2i", 0.2298, 0.4588, 0.925], ["H", "2i", 0.2645, 0.9418, 0.5983], ["H", "2i", 0.2651, 0.6155, 0.2965], ["H", "2i", 0.3257, 0.5595, 0.682], ["H", "2i", 0.3281, 0.3601, 0.2996], ["H", "2i", 0.3619, 0.3548, 0.8666], ["H", "2i", 0.3514, 0.0395, 0.0084], ["H", "2i", 0.4318, 0.9466, 0.7722], ["H", "2i", 0.442, 0.6262, 0.4861], ["Co", "2i", 0.014, 0.8409, 0.8458], ["C", "2i", 0.1192, 0.636, 0.7193], ["C", "2i", 0.1432, 0.3508, 0.6991], ["C", "2i", 0.1598, 0.2089, 0.9205], ["C", "2i", 0.1658, 0.0419, 0.4161], ["C", "2i", 0.178, 0.7178, 0.1134], ["C", "2i", 0.1915, 0.5129, 0.6533], ["C", "2i", 0.2313, 0.3519, 0.8566], ["C", "2i", 0.288, 0.0379, 0.537], ["C", "2i", 0.2937, 0.7142, 0.2392], ["C", "2i", 0.32, 0.2714, 0.3708], ["C", "2i", 0.337, 0.9491, 0.0768], ["C", "2i", 0.4335, 0.1595, 0.5793], ["C", "2i", 0.4385, 0.8365, 0.2875], ["C", "2i", 0.4481, 0.2771, 0.4907], ["C", "2i", 0.4589, 0.9555, 0.201], ["O", "2i", -0.0107, 0.5936, 0.76], ["O", "2i", 0.1058, 0.0759, 0.8402], ["O", "2i", 0.1613, 0.2326, 0.052], ["O", "2i", 0.1893, 0.7824, 0.7339]], "relaxed_in": "r²SCAN+rVV10", "before_relaxation": {"source": "a measured one from the Crystallography Open Database", "space_group": "P-1", "cell": {"a": 8.739, "b": 8.771, "c": 9.952, "alpha": 94.53, "beta": 105.03, "gamma": 103.13}, "sites": [["N", "2i", 0.1779, 0.1582, 0.3313], ["N", "2i", 0.2057, 0.8351, 0.0375], ["H", "2i", 0.0259, 0.3205, 0.6961], ["H", "2i", 0.061, 0.9682, 0.3913], ["H", "2i", 0.0904, 0.6344, 0.0849], ["H", "2i", 0.1555, 0.5055, 0.5643], ["H", "2i", 0.1758, 0.2757, 0.6525], ["H", "2i", 0.2255, 0.4462, 0.9235], ["H", "2i", 0.2615, 0.9622, 0.5917], ["H", "2i", 0.2805, 0.6301, 0.2929], ["H", "2i", 0.3134, 0.5559, 0.6984], ["H", "2i", 0.3387, 0.3459, 0.3084], ["H", "2i", 0.3487, 0.3577, 0.8772], ["H", "2i", 0.3626, 0.033, 0.0293], ["H", "2i", 0.4385, 0.959, 0.7655], ["H", "2i", 0.4525, 0.6475, 0.4925], ["Co", "2i", 0.0182, 0.8407, 0.85], ["C", "2i", 0.1196, 0.637, 0.7292], ["C", "2i", 0.1461, 0.3533, 0.7122], ["C", "2i", 0.1587, 0.2052, 0.9238], ["C", "2i", 0.1612, 0.0482, 0.4158], ["C", "2i", 0.1871, 0.7189, 0.1166], ["C", "2i", 0.1925, 0.5162, 0.6682], ["C", "2i", 0.2314, 0.3512, 0.8664], ["C", "2i", 0.2804, 0.0439, 0.5362], ["C", "2i", 0.3004, 0.7152, 0.241], ["C", "2i", 0.3221, 0.2676, 0.3676], ["C", "2i", 0.3453, 0.9504, 0.0842], ["C", "2i", 0.4284, 0.1594, 0.5761], ["C", "2i", 0.4444, 0.837, 0.2908], ["C", "2i", 0.4477, 0.2723, 0.4866], ["C", "2i", 0.465, 0.9562, 0.2068], ["O", "2i", 0.0008, 0.5931, 0.7788], ["O", "2i", 0.1097, 0.0756, 0.8431], ["O", "2i", 0.1543, 0.2231, 0.0493], ["O", "2i", 0.1799, 0.7819, 0.7302]]}}, "values": {"formation_energy_eV_per_atom": -0.272, "energy_above_hull_meV_per_atom": 168, "cohesive_energy_eV_per_atom": 5.11, "band_gap_eV": 1.4, "gap_is_direct": true, "least_direct_gap_eV": 1.4, "density_g_per_cm3": 1.69, "volume_Å3_per_atom": 9.42, "magnetic_order": "antiferromagnetic", "kind_of_order_is_decided_in_this_method": true, "net_moment_μB_per_formula_unit": 0.0, "covalent_groups_of_non_metals_per_formula_unit": {"C10H8N2": 1, "C5H6O4": 1}, "dimensions_of_bonding": 2, "is_polar": false, "nearest_neighbours_Å": {"H–C": 1.08, "C–O": 1.26, "N–C": 1.34, "C–C": 1.38, "Co–O": 2.02}, "neighbours": {"N1 and N2": "2 C at 1.34 Å (117° apart) and 1 Co at 2.10 to 2.11 Å", "H1, H2, H3, H4, H5, H6, H7, H8, H9, H10, H11, H12, H13 and H14": "1 C at 1.08 to 1.10 Å", "Co": "4 O at 2.02 to 2.18 Å and 2 N at 2.10 and 2.11 Å", "C1 and C3": "2 O at 1.26 Å (120 to 125° apart) and 1 C at 1.51 to 1.52 Å", "C2, C6 and C7": "2 H at 1.09 to 1.10 Å (106 to 107° apart) and 2 C at 1.51 to 1.53 Å (C–C–C 112 to 114°)", "C4, C5, C10 and C11": "1 H at 1.08 Å, 1 N at 1.34 Å and 1 C at 1.38 Å (N–C–C 123 to 124°)", "C8, C9, C14 and C15": "1 H at 1.08 Å and 2 C at 1.38 to 1.40 Å (C–C–C 120°)", "C12 and C13": "3 C at 1.40 to 1.47 Å", "O1, O2, O3 and O4": "1 C at 1.26 Å and 1 Co at 2.02 to 2.18 Å (C–O–Co 90 to 141°)"}, "shortest_distances_of_other_pairs_Å": {"Co–Co": 3.96}, "lowest_mixture_of_other_formulas": [{"formula": "C", "share_of_atoms": 0.417}, {"formula": "NH3·H2O", "space_group": "Pbca", "share_of_atoms": 0.389, "formation_energy_eV_per_atom": -0.675}, {"formula": "H2O", "space_group": "R-3", "share_of_atoms": 0.167, "formation_energy_eV_per_atom": -1.067, "structure_is_from": "the Materials Project"}, {"formula": "Co", "share_of_atoms": 0.028}], "energy_above_that_mixture_meV_per_atom": 168}, "measured": ["Measured at 173 K: a = 8.739 Å, b = 8.771 Å, c = 9.952 Å, α = 94.53°, β = 105.03° and γ = 103.13° (Nettleman et al., Journal of Solid State Chemistry, 2010; COD 1563724). The relaxed volume is 4.5% smaller. In the measured cell, the relaxed fractional coordinates put every atom but H within 0.19 Å of its measured place, and every H within 0.28 Å. A measured place of H is often rough, above all where it was found with X-rays, which hardly see H and put it too near the atom that it is bonded to."], "notes_on_the_results": {"notes": ["DFT reaches this structure both by itself and after a learned potential has taken the relaxation's first steps. No distortion of lower symmetry was looked for, except any that an order of spins or orbitals brings, so the crystal may be unstable against one.", "The strongest bonds, judged by their lengths, form layers, and the shortest contact between those is H–O at 2.10 Å. Between atoms other than H it is C–O at 3.17 Å."]}, "run_times": {"relaxation_and_ground_state": ["The learned potential PET-OMat, first guess at the structure, which DFT may not use (72 atoms): 54 s on 4 vCPUs (AMD EPYC).", "r²SCAN+rVV10 single point, 25 runs: from 9 s (72 atoms, 12 k-points, light settings) to 31 s (72 atoms, 12 k-points, spin-polarised) on 16 vCPUs (AMD EPYC), summing to 8.4 min.", "r²SCAN+rVV10 relaxation, 7 runs (spin-polarised): from 49 s (72 atoms, 12 k-points, 11 steps) to 99 s (144 atoms, 36 k-points, 3 steps) on 16 vCPUs (AMD EPYC), summing to 8.4 min.", "r²SCAN+rVV10 single point with band energies, 2 runs (144 atoms, 36 k-points, spin-polarised): 2.7 min (bands at 49 k-points) and 3.5 min (bands at 57 k-points) on 16 vCPUs (AMD EPYC).", "Together these used 6.2 vCPU-hours."]}}